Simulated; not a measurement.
{"formula": "K2RuCl6", "space_group": "C2/m", "property": "surface energy and band edges", "of": {"face": "(0 0 1)", "termination": "KCl2, with Cl at 0.16 Å beneath it as cut"}, "method": {"name": "r²SCAN+rVV10 on a slab, with HSE06 for the band edges that are marked so", "program": "dft", "known_error": "Magnets with a gap are untested, and on ten faces of other crystals ionisation energies were on average 0.8 eV too low in r²SCAN and 0.4 eV off in HSE06, and up to 1.7 and 1.1 too low."}, "notes": ["The slab was started in the crystal's magnetic order, and no other was tried at the face.", "The moments are sizes, for each element's outermost atoms, however deep those lie. Each is within a sphere whose radius is about 0.4 of its atom's shortest bond, so a change in that bond at the face changes the value by that alone.", "The cut breaks 14.9 K–Cl (3.29 to 3.84 Å) bonds per nm², for the two new faces together.", "The slab's atoms weren't shaken in DFT, so any distortion that orders the orbitals at the face may have been missed. In our tests with a U on six faces whose ions have a choice of orbitals, shaking lowered two surface energies, by 12 and 23%.", "The slab is bare and stoichiometric. A learned potential (PET-OMat) chose its cut and starting positions, from which r²SCAN+rVV10 relaxed it, with its middle held. A reconstruction may have been missed.", "The remaining notes are on the crystal's structure and ground state.", "Without a U, the gap in r²SCAN+rVV10 of a compound with moments on an open d shell can be several times too narrow.", "r²SCAN+rVV10 can choose the wrong magnetic order, or give one to a crystal that really has none."], "caution": "The crystal's structure or ground state is in some doubt; see the notes after the results.", "values": {"surface_energy_J_per_m2": 0.18, "ionisation_energy_eV": 5.9, "electron_affinity_eV": 5.52, "ionisation_energy_hse06_eV": 6.88, "electron_affinity_hse06_eV": 5.1, "gap_at_face_eV": 0.38, "tensile_surface_stress_averaged_over_directions_N_per_m": 0.1, "outer_atoms_move_out_from_slab_middle_A": {"K": -0.2, "Cl": -0.04}, "moment_within_spheres_of_topmost_atoms_μB": {"Ru": 1.33}, "their_moment_within_spheres_in_the_crystal_μB": {"Ru": 1.32}}, "structure": {"cell": {"a": 11.552, "b": 6.974, "c": 11.492, "beta": 104.25}, "sites": [["K", "4i", 0.1192, 0, 0.3707], ["K", "4i", 0.3785, 0, 0.1277], ["Ru", "4i", 0.2512, 0, 0.7492], ["Cl", "4i", 0.1099, 0, 0.8598], ["Cl", "4i", 0.3929, 0, 0.6398], ["Cl", "8j", 0.1411, 0.2623, 0.1239], ["Cl", "8j", 0.1429, 0.2375, 0.623]], "relaxed_in": "r²SCAN+rVV10", "starting_structure": "a calculated one from the Materials Project", "slab": {"atoms": 72, "thickness_A": 22.3, "surface_cell": {"a": 6.97, "b": 11.55, "gamma": 90.0}}}, "ground_state": {"method": "r²SCAN+rVV10", "program": "dft", "energy_above_hull_meV_per_atom": 0, "magnetic_order": "antiferromagnetic"}, "notes_on_the_results": {"notes": ["The remaining notes are on the crystal's structure and ground state.", "The crystal's relaxation began in space group Fm-3m with 9 atoms in the primitive cell, and didn't keep that symmetry.", "The ground state leaves out spin–orbit coupling, which is strong on Ru, and can change or remove the moments, and with them the order and any gap."]}, "run_times": {"this_property": ["The learned potential PET-OMat, first guess at the structure, which DFT may not use (36 atoms): 8 s on 4 vCPUs (AMD EPYC).", "The learned potential PET-OMat, screening and relaxations of candidate slabs, 4 runs: from 2.1 min (at most 96 atoms, 1 face) to 6.3 min (at most 96 atoms, 7 faces) on 16 vCPUs, summing to 15 min.", "r²SCAN+rVV10 relaxation in a fixed cell, 6 runs (spin-polarised, cell with vacuum): from 64 s (36 atoms, 8 k-points, 4 steps) to 8.9 min (108 atoms, 4 k-points, 5 steps) on 16 vCPUs (AMD EPYC), summing to 24 min.", "r²SCAN+rVV10 single point, 12 runs (spin-polarised): from 29 s (36 atoms, 6 k-points, cell with vacuum) to 3.9 min (108 atoms, 9 k-points, cell with vacuum) on 16 vCPUs (AMD EPYC), summing to 25 min.", "r²SCAN+rVV10 single point with band energies, 5 runs (spin-polarised): from 22 s (36 atoms, 9 k-points, bands at 1 k-point) to 8.9 min (108 atoms, 9 k-points, bands at 14 k-points, cell with vacuum) on 16 vCPUs (AMD EPYC), summing to 18 min.", "HSE06 single point with band energies (36 atoms, 9 k-points, bands at 4 k-points, spin-polarised): 72 s on 32 vCPUs (AMD EPYC).", "HSE06 single point, 3 runs (spin-polarised, cell with vacuum): from 5.4 min (36 atoms, 6 k-points) to 16 min (72 atoms, 4 k-points) on 16 vCPUs, summing to 34 min.", "Together these used 32 vCPU-hours.", "These runs were for 3 cuts of its faces together."]}}